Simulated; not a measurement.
{"formula": "YPTe", "space_group": "Pnma", "property": "orbital make-up of the electronic states", "method": {"name": "r²SCAN, with Löwdin's projections of the states", "program": "our DFT code", "known_error": "In our tests on 61 crystals, our DFT code and VASP agreed within 0.05 eV on a centre and 1 point on a share nine times in ten, but another choice of orbitals often changes a share by 10 to 60% of itself, and typically moves a centre by 0.1 eV, or by 0.3 for an early metal's d and 0.7 for a metal's p."}, "notes": ["Our DFT code projects the states on free atoms' orbitals, made orthogonal by Löwdin's method, and our own script averages over energy, so counts and shares are approximate.", "A shell's centre is the mean energy of the middle 80% of its filled states, over all its element's atoms, and its marks are the means around their 10% and 90% points. Its count includes its share of the bonds, so a formally empty shell has one too.", "Energies are from the Fermi level, and states are counted down to −17 eV. A shell may have gaps between its marks, so its centre is a mean and needn't be a level. Weight in a distant band can pull a mark far out, and the centre too.", "Densities of states are of both spins, and are converged to about 5%, except beside narrow peaks and in dips. Those at the Fermi level are averaged over about 0.1 eV, so beside a steep edge they take in its tail.", "The rest of the states lies in shells that aren't named, such as most elements' outer s, or in no orbital, as between the atoms. Most metals' empty p shells aren't projected on, so their neighbours' counts and shares take in part of that weight.", "The d shell of Y is wide enough to take in part of the neighbours' states, so its weight in the filled states and at the Fermi level can be too high.", "These states are calculated without spin–orbit coupling, which would split Te 5p."], "caution": "The crystal's structure or ground state is in some doubt; see the notes after the results.", "values": {"filled_shells": {"Y 4d": {"electrons_per_atom": 2.0, "centre_eV": -3.28, "lower_mark_eV": null, "upper_mark_eV": -1.1}, "P 3p": {"electrons_per_atom": 3.5, "centre_eV": -3.31, "lower_mark_eV": -7.2, "upper_mark_eV": -1.1}, "Te 5s": {"electrons_per_atom": 1.7, "centre_eV": -11.24, "lower_mark_eV": -11.8, "upper_mark_eV": -9.7}, "Te 5p": {"electrons_per_atom": 4.5, "centre_eV": -2.76, "lower_mark_eV": -4.8, "upper_mark_eV": -1.2}}, "states_at_the_fermi_level_per_eV_per_atom": 0.025, "mean_states_per_eV_per_atom_in_ranges_from_the_fermi_level": {"−1.5 to 0 eV": 0.4, "−0.3 to 0 eV": 0.09, "0 to 0.3 eV": 0.088, "0 to 1.5 eV": 0.13}, "shares_at_the_fermi_level_percent": {"P 3p": 45, "Te 5p": 26, "Y 4d": 15, "Te 5s": 2, "the rest": 12}, "states_at_the_fermi_level_per_eV_per_atom_of_its_element": {"Y 4d": 0.011, "P 3p": 0.034, "Te 5s": 0.001, "Te 5p": 0.02}}, "structure": {"cell": {"a": 7.472, "b": 3.945, "c": 9.866}, "sites": [["Y", "4c", 0.2349, 0.25, 0.1572], ["P", "4c", 0.0841, 0.25, 0.4637], ["Te", "4c", 0.0862, 0.25, 0.8529]], "relaxed_in": "r²SCAN", "starting_structure": "a calculated one from the Alexandria database"}, "ground_state": {"method": "r²SCAN", "program": "our DFT code", "energy_above_hull_meV_per_atom": 65, "magnetic_order": "none"}, "notes_on_the_results": {"notes": ["Part of Y 4d lies far down, among the s bands, which pull its lower mark down to −10.1 eV, so that isn't given as a value.", "Within 1.5 eV of the Fermi level the density of states, per eV and atom and averaged over about 0.1 eV, is highest (0.80) at −1.15 eV. Within 1.5 eV of the Fermi level it is lowest (0.022) at +0.05 eV.", "The remaining notes are on the crystal's structure and ground state.", "The ground state's bands, in r²SCAN, touch or overlap only slightly, and that functional can close a real gap."]}, "run_times": {"this_property": ["Our DFT code, r²SCAN single point with density of states (12 atoms, 96 k-points, 1,071-point k-mesh for the density of states): 29 s on 16 vCPUs (AMD EPYC)."]}}